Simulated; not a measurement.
{"series": "A radical breaks one of a surface atom's bonds (the etchant: H; the atom's end groups: H₂; the atom's bonds to the solid: 2; the atom that the radical attacks: the reacting one; the earlier steps: 1 × H₂; the kind of bond: one to the solid)", "what_changes": "the surface and its site, and where an atom has unlike bonds the one that breaks", "about": "These values are gathered from the members' own records, and the series may have further members that aren't given here. A pair of members is compared in the methods that have both. The methods disagree on it if two put it in opposite orders, each by more than any stated margin, and it's otherwise too close to tell if one is within that margin. Signs are counted likewise. A percentage is null where the mean size is within the margin. Agreement between methods doesn't show that they're right.", "quantities": [{"quantity": "the barrier from the lowest earlier minimum on the surface to the saddle, in eV", "methods_and_checks": [{"for": ["Ge(110), with one H on each top Ge atom; site 1; (*Ge)(*GeH)GeH₂; bond to *Ge (a back bond)"], "about": "Plane-wave PAW DFT on slabs in the DFT code, with no zero-point terms. A learned potential proposed the structures, r²SCAN+rVV10 converged them, and any other method is a single point on those. For five abstractions of H from silanes and germane by H or Br atoms in the gas, whose measured activation energies are 0.03 to 0.22 eV, r²SCAN+rVV10 and HSE06-D3(BJ) gave no barrier, and CCSD(T) on r²SCAN+rVV10's paths was 67% too low, so all missed our mark. The highest step of one atom's removal didn't predict the measured activation energies of eight whole etches of Si and SiO₂, and missed our mark. Three of those, all by halogens or their atoms, had a stage for which no path to a stable product was found, and the other five were off by 0.8 eV on average (about 80%). RPBE has no dispersion term, so can put a state that dispersion binds, as it does a large adsorbed molecule, far too high. The methods' agreement is therefore also counted without it."}, {"for": ["Ge(110), with one H on each top Ge atom; site 1; (*Ge)(*GeH)GeH₂; bond to *GeH (a chain bond)", "Si(100)-(2×1), with one H on each dimer atom; site 1; (*Si)₂SiH₂; bond to *Si (a back bond)", "Si(111), with one H on each top Si atom; site 1; (*Si)₂SiH₂; bond to *Si (a back bond)", "Si₀.₅Ge₀.₅(100)-(2×1), with one H on each dimer atom; site 1; (*Ge)₂GeH₂; bond to *Ge (a back bond)", "Si₀.₅Ge₀.₅(100)-(2×1), with one H on each dimer atom; site 2; (*Ge)(*Si)SiH₂; bond to *Ge (a back bond)", "Si₀.₅Ge₀.₅(100)-(2×1), with one H on each dimer atom; site 3; (*Si)₂GeH₂; bond to *Si (a back bond)", "Si₀.₅Ge₀.₅(100)-(2×1), with one H on each dimer atom; site 4; (*Ge)₂SiH₂; bond to *Ge (a back bond)", "diamond(100)-(2×1), with one H on each dimer atom; site 1; (*C)₂CH₂; bond to *C (a back bond)", "diamond(111), with one H on each top C atom; site 1; (*C)₂CH₂; bond to *C (a back bond)"], "about": "Plane-wave PAW DFT on slabs in the DFT code, with no zero-point terms. A learned potential proposed the structures, r²SCAN+rVV10 converged them, and any other method is a single point on those. For five abstractions of H from silanes and germane by H or Br atoms in the gas, whose measured activation energies are 0.03 to 0.22 eV, r²SCAN+rVV10 and HSE06-D3(BJ) gave no barrier, and CCSD(T) on r²SCAN+rVV10's paths was 67% too low, so all missed our mark. The highest step of one atom's removal didn't predict the measured activation energies of eight whole etches of Si and SiO₂, and missed our mark. Three of those, all by halogens or their atoms, had a stage for which no path to a stable product was found, and the other five were off by 0.8 eV on average (about 80%). RPBE has no dispersion term, so can put a state that dispersion binds, as it does a large adsorbed molecule, far too high. The methods' agreement is therefore also counted without it. A value “on a cluster” is a hybrid's on the slab, corrected to the named method on a cluster that is cut from it, and so isn't independent of that hybrid's."}], "members": [{"member": "Ge(110), with one H on each top Ge atom; site 1; (*Ge)(*GeH)GeH₂; bond to *Ge (a back bond)", "note": "A path with no barrier was found. Earlier steps pressed their atoms into a tight place, and the value includes the relief of any strain there."}, {"member": "Ge(110), with one H on each top Ge atom; site 1; (*Ge)(*GeH)GeH₂; bond to *GeH (a chain bond)", "note": "A path with no barrier was found. A search for the etchant's first reaction there has a record of its own. Earlier steps pressed their atoms into a tight place, and the value includes the relief of any strain there. Its path was found by leading the etchant in along one line, and a free one may react elsewhere first."}, {"member": "Si(100)-(2×1), with one H on each dimer atom; site 1; (*Si)₂SiH₂; bond to *Si (a back bond)", "note": "A path with no barrier was found. A search for the etchant's first reaction there has a record of its own. Its path was found by leading the etchant in along one line, and a free one may react elsewhere first."}, {"member": "Si(111), with one H on each top Si atom; site 1; (*Si)₂SiH₂; bond to *Si (a back bond)", "note": "A path with no barrier was found."}, {"member": "Si₀.₅Ge₀.₅(100)-(2×1), with one H on each dimer atom; site 1; (*Ge)₂GeH₂; bond to *Ge (a back bond)", "note": "A path with no barrier was found. A search for the etchant's first reaction there has a record of its own. Its path was found by leading the etchant in along one line, and a free one may react elsewhere first."}, {"member": "Si₀.₅Ge₀.₅(100)-(2×1), with one H on each dimer atom; site 2; (*Ge)(*Si)SiH₂; bond to *Ge (a back bond)", "note": "A path with no barrier was found. A search for the etchant's first reaction there has a record of its own. Its path was found by leading the etchant in along one line, and a free one may react elsewhere first."}, {"member": "Si₀.₅Ge₀.₅(100)-(2×1), with one H on each dimer atom; site 3; (*Si)₂GeH₂; bond to *Si (a back bond)", "note": "A path with no barrier was found. A search for the etchant's first reaction there has a record of its own. Its path was found by leading the etchant in along one line, and a free one may react elsewhere first."}, {"member": "Si₀.₅Ge₀.₅(100)-(2×1), with one H on each dimer atom; site 4; (*Ge)₂SiH₂; bond to *Ge (a back bond)", "note": "A path with no barrier was found. A search for the etchant's first reaction there has a record of its own. Its path was found by leading the etchant in along one line, and a free one may react elsewhere first."}, {"member": "diamond(100)-(2×1), with one H on each dimer atom; site 1; (*C)₂CH₂; bond to *C (a back bond)", "note": "Its own record lists a doubt. Earlier steps pressed their atoms into a tight place, and the value includes the relief of any strain there.", "r²SCAN+rVV10": 1.38, "CCSD(T) on a cluster": 1.64, "HSE06-D3(BJ)": 1.54, "rev-vdW-DF2": 1.3, "RPBE": 1.4, "ωB97M-V": 1.65}, {"member": "diamond(111), with one H on each top C atom; site 1; (*C)₂CH₂; bond to *C (a back bond)", "note": "Its own record lists a doubt. Earlier steps pressed their atoms into a tight place, and the value includes the relief of any strain there.", "r²SCAN+rVV10": 0.99, "CCSD(T) on a cluster": 1.11, "HSE06-D3(BJ)": 1.07, "rev-vdW-DF2": 0.93, "RPBE": 0.95, "ωB97M-V": 1.15}], "agreement": {"margin": 0.03, "all methods but CCSD(T) on a cluster and RPBE": {"on_each_member's_sign": {"agree": 2, "disagree": 0}, "on_each_pair's_order": {"agree": 1, "disagree": 0}}, "all methods": {"on_each_member's_sign": {"agree": 2, "disagree": 0}, "on_each_pair's_order": {"agree": 1, "disagree": 0}}, "HSE06-D3(BJ) against r²SCAN+rVV10": {"on_each_member's_sign": {"agree": 2, "disagree": 0}, "on_each_pair's_order": {"agree": 1, "disagree": 0}, "mean_difference": 0.12, "mean_absolute_difference_as_percent_of_the_mean_size": 10.1, "mean_absolute_difference_in_changes_between_members_as_percent_of_their_mean_size": 20.5}, "rev-vdW-DF2 against r²SCAN+rVV10": {"on_each_member's_sign": {"agree": 2, "disagree": 0}, "on_each_pair's_order": {"agree": 1, "disagree": 0}, "mean_difference": -0.07, "mean_absolute_difference_as_percent_of_the_mean_size": 5.9, "mean_absolute_difference_in_changes_between_members_as_percent_of_their_mean_size": 5.1}, "ωB97M-V against r²SCAN+rVV10": {"on_each_member's_sign": {"agree": 2, "disagree": 0}, "on_each_pair's_order": {"agree": 1, "disagree": 0}, "mean_difference": 0.215, "mean_absolute_difference_as_percent_of_the_mean_size": 18.1, "mean_absolute_difference_in_changes_between_members_as_percent_of_their_mean_size": 28.2}, "CCSD(T) on a cluster against r²SCAN+rVV10": {"on_each_member's_sign": {"agree": 2, "disagree": 0}, "on_each_pair's_order": {"agree": 1, "disagree": 0}, "mean_difference": 0.19, "mean_absolute_difference_as_percent_of_the_mean_size": 16.0, "mean_absolute_difference_in_changes_between_members_as_percent_of_their_mean_size": 35.9}, "RPBE against r²SCAN+rVV10": {"on_each_member's_sign": {"agree": 2, "disagree": 0}, "on_each_pair's_order": {"agree": 1, "disagree": 0}, "mean_difference": -0.01, "mean_absolute_difference_as_percent_of_the_mean_size": 2.5, "mean_absolute_difference_in_changes_between_members_as_percent_of_their_mean_size": 15.4}}}, {"quantity": "the largest rise on the whole way from the reactants to the products, any desorption included, in eV", "methods_and_checks": [{"for": ["Ge(110), with one H on each top Ge atom; site 1; (*Ge)(*GeH)GeH₂; bond to *Ge (a back bond)"], "about": "Plane-wave PAW DFT on slabs in the DFT code, with no zero-point terms. A learned potential proposed the structures, r²SCAN+rVV10 converged them, and any other method is a single point on those. For five abstractions of H from silanes and germane by H or Br atoms in the gas, whose measured activation energies are 0.03 to 0.22 eV, r²SCAN+rVV10 and HSE06-D3(BJ) gave no barrier, and CCSD(T) on r²SCAN+rVV10's paths was 67% too low, so all missed our mark. The highest step of one atom's removal didn't predict the measured activation energies of eight whole etches of Si and SiO₂, and missed our mark. Three of those, all by halogens or their atoms, had a stage for which no path to a stable product was found, and the other five were off by 0.8 eV on average (about 80%). RPBE has no dispersion term, so can put a state that dispersion binds, as it does a large adsorbed molecule, far too high. The methods' agreement is therefore also counted without it."}, {"for": ["Ge(110), with one H on each top Ge atom; site 1; (*Ge)(*GeH)GeH₂; bond to *GeH (a chain bond)", "Si(100)-(2×1), with one H on each dimer atom; site 1; (*Si)₂SiH₂; bond to *Si (a back bond)", "Si(111), with one H on each top Si atom; site 1; (*Si)₂SiH₂; bond to *Si (a back bond)", "Si₀.₅Ge₀.₅(100)-(2×1), with one H on each dimer atom; site 1; (*Ge)₂GeH₂; bond to *Ge (a back bond)", "Si₀.₅Ge₀.₅(100)-(2×1), with one H on each dimer atom; site 2; (*Ge)(*Si)SiH₂; bond to *Ge (a back bond)", "Si₀.₅Ge₀.₅(100)-(2×1), with one H on each dimer atom; site 3; (*Si)₂GeH₂; bond to *Si (a back bond)", "Si₀.₅Ge₀.₅(100)-(2×1), with one H on each dimer atom; site 4; (*Ge)₂SiH₂; bond to *Ge (a back bond)", "diamond(100)-(2×1), with one H on each dimer atom; site 1; (*C)₂CH₂; bond to *C (a back bond)", "diamond(111), with one H on each top C atom; site 1; (*C)₂CH₂; bond to *C (a back bond)"], "about": "Plane-wave PAW DFT on slabs in the DFT code, with no zero-point terms. A learned potential proposed the structures, r²SCAN+rVV10 converged them, and any other method is a single point on those. For five abstractions of H from silanes and germane by H or Br atoms in the gas, whose measured activation energies are 0.03 to 0.22 eV, r²SCAN+rVV10 and HSE06-D3(BJ) gave no barrier, and CCSD(T) on r²SCAN+rVV10's paths was 67% too low, so all missed our mark. The highest step of one atom's removal didn't predict the measured activation energies of eight whole etches of Si and SiO₂, and missed our mark. Three of those, all by halogens or their atoms, had a stage for which no path to a stable product was found, and the other five were off by 0.8 eV on average (about 80%). RPBE has no dispersion term, so can put a state that dispersion binds, as it does a large adsorbed molecule, far too high. The methods' agreement is therefore also counted without it. A value “on a cluster” is a hybrid's on the slab, corrected to the named method on a cluster that is cut from it, and so isn't independent of that hybrid's."}], "members": [{"member": "Ge(110), with one H on each top Ge atom; site 1; (*Ge)(*GeH)GeH₂; bond to *Ge (a back bond)", "note": "No saddle was found. Its own record lists a doubt. Earlier steps pressed their atoms into a tight place, and the value includes the relief of any strain there.", "r²SCAN+rVV10": 0.0}, {"member": "Ge(110), with one H on each top Ge atom; site 1; (*Ge)(*GeH)GeH₂; bond to *GeH (a chain bond)", "note": "No saddle was found. Its own record lists a doubt. A search for the etchant's first reaction there has a record of its own. Earlier steps pressed their atoms into a tight place, and the value includes the relief of any strain there. Its path was found by leading the etchant in along one line, and a free one may react elsewhere first.", "r²SCAN+rVV10": 0.0}, {"member": "Si(100)-(2×1), with one H on each dimer atom; site 1; (*Si)₂SiH₂; bond to *Si (a back bond)", "note": "No saddle was found. Its own record lists a doubt. A search for the etchant's first reaction there has a record of its own. Its path was found by leading the etchant in along one line, and a free one may react elsewhere first.", "r²SCAN+rVV10": 0.0}, {"member": "Si(111), with one H on each top Si atom; site 1; (*Si)₂SiH₂; bond to *Si (a back bond)", "note": "No saddle was found. Its own record lists a doubt.", "r²SCAN+rVV10": 0.0}, {"member": "Si₀.₅Ge₀.₅(100)-(2×1), with one H on each dimer atom; site 1; (*Ge)₂GeH₂; bond to *Ge (a back bond)", "note": "No saddle was found. Its own record lists a doubt. A search for the etchant's first reaction there has a record of its own. Its path was found by leading the etchant in along one line, and a free one may react elsewhere first.", "r²SCAN+rVV10": 0.0}, {"member": "Si₀.₅Ge₀.₅(100)-(2×1), with one H on each dimer atom; site 2; (*Ge)(*Si)SiH₂; bond to *Ge (a back bond)", "note": "No saddle was found. Its own record lists a doubt. A search for the etchant's first reaction there has a record of its own. Its path was found by leading the etchant in along one line, and a free one may react elsewhere first.", "r²SCAN+rVV10": 0.0}, {"member": "Si₀.₅Ge₀.₅(100)-(2×1), with one H on each dimer atom; site 3; (*Si)₂GeH₂; bond to *Si (a back bond)", "note": "No saddle was found. Its own record lists a doubt. A search for the etchant's first reaction there has a record of its own. Its path was found by leading the etchant in along one line, and a free one may react elsewhere first.", "r²SCAN+rVV10": 0.0}, {"member": "Si₀.₅Ge₀.₅(100)-(2×1), with one H on each dimer atom; site 4; (*Ge)₂SiH₂; bond to *Ge (a back bond)", "note": "No saddle was found. Its own record lists a doubt. A search for the etchant's first reaction there has a record of its own. Its path was found by leading the etchant in along one line, and a free one may react elsewhere first.", "r²SCAN+rVV10": 0.0}, {"member": "diamond(100)-(2×1), with one H on each dimer atom; site 1; (*C)₂CH₂; bond to *C (a back bond)", "note": "Its own record lists a doubt. Earlier steps pressed their atoms into a tight place, and the value includes the relief of any strain there.", "r²SCAN+rVV10": 1.38, "CCSD(T) on a cluster": 1.64, "HSE06-D3(BJ)": 1.54, "rev-vdW-DF2": 1.3, "RPBE": 1.48, "ωB97M-V": 1.68}, {"member": "diamond(111), with one H on each top C atom; site 1; (*C)₂CH₂; bond to *C (a back bond)", "note": "Its own record lists a doubt. Earlier steps pressed their atoms into a tight place, and the value includes the relief of any strain there.", "r²SCAN+rVV10": 0.99, "CCSD(T) on a cluster": 1.17, "HSE06-D3(BJ)": 1.08, "rev-vdW-DF2": 0.93, "RPBE": 1.0, "ωB97M-V": 1.25}], "agreement": {"margin": 0.03, "all methods but CCSD(T) on a cluster and RPBE": {"on_each_member's_sign": {"agree": 2, "disagree": 0}, "on_each_pair's_order": {"agree": 1, "disagree": 0}}, "all methods": {"on_each_member's_sign": {"agree": 2, "disagree": 0}, "on_each_pair's_order": {"agree": 1, "disagree": 0}}, "HSE06-D3(BJ) against r²SCAN+rVV10": {"on_each_member's_sign": {"agree": 2, "disagree": 0}, "on_each_pair's_order": {"agree": 1, "disagree": 0}, "mean_difference": 0.125, "mean_absolute_difference_as_percent_of_the_mean_size": 10.5, "mean_absolute_difference_in_changes_between_members_as_percent_of_their_mean_size": 17.9}, "rev-vdW-DF2 against r²SCAN+rVV10": {"on_each_member's_sign": {"agree": 2, "disagree": 0}, "on_each_pair's_order": {"agree": 1, "disagree": 0}, "mean_difference": -0.07, "mean_absolute_difference_as_percent_of_the_mean_size": 5.9, "mean_absolute_difference_in_changes_between_members_as_percent_of_their_mean_size": 5.1}, "ωB97M-V against r²SCAN+rVV10": {"on_each_member's_sign": {"agree": 2, "disagree": 0}, "on_each_pair's_order": {"agree": 1, "disagree": 0}, "mean_difference": 0.28, "mean_absolute_difference_as_percent_of_the_mean_size": 23.6, "mean_absolute_difference_in_changes_between_members_as_percent_of_their_mean_size": 10.3}, "CCSD(T) on a cluster against r²SCAN+rVV10": {"on_each_member's_sign": {"agree": 2, "disagree": 0}, "on_each_pair's_order": {"agree": 1, "disagree": 0}, "mean_difference": 0.22, "mean_absolute_difference_as_percent_of_the_mean_size": 18.6, "mean_absolute_difference_in_changes_between_members_as_percent_of_their_mean_size": 20.5}, "RPBE against r²SCAN+rVV10": {"on_each_member's_sign": {"agree": 2, "disagree": 0}, "on_each_pair's_order": {"agree": 1, "disagree": 0}, "mean_difference": 0.055, "mean_absolute_difference_as_percent_of_the_mean_size": 4.6, "mean_absolute_difference_in_changes_between_members_as_percent_of_their_mean_size": 23.1}}}, {"quantity": "the saddle's energy from the gas, in eV", "methods_and_checks": [{"for": ["Ge(110), with one H on each top Ge atom; site 1; (*Ge)(*GeH)GeH₂; bond to *Ge (a back bond)"], "about": "Plane-wave PAW DFT on slabs in the DFT code, with no zero-point terms. A learned potential proposed the structures, r²SCAN+rVV10 converged them, and any other method is a single point on those. For five abstractions of H from silanes and germane by H or Br atoms in the gas, whose measured activation energies are 0.03 to 0.22 eV, r²SCAN+rVV10 and HSE06-D3(BJ) gave no barrier, and CCSD(T) on r²SCAN+rVV10's paths was 67% too low, so all missed our mark. The highest step of one atom's removal didn't predict the measured activation energies of eight whole etches of Si and SiO₂, and missed our mark. Three of those, all by halogens or their atoms, had a stage for which no path to a stable product was found, and the other five were off by 0.8 eV on average (about 80%). RPBE has no dispersion term, so can put a state that dispersion binds, as it does a large adsorbed molecule, far too high. The methods' agreement is therefore also counted without it."}, {"for": ["Ge(110), with one H on each top Ge atom; site 1; (*Ge)(*GeH)GeH₂; bond to *GeH (a chain bond)", "Si(100)-(2×1), with one H on each dimer atom; site 1; (*Si)₂SiH₂; bond to *Si (a back bond)", "Si(111), with one H on each top Si atom; site 1; (*Si)₂SiH₂; bond to *Si (a back bond)", "Si₀.₅Ge₀.₅(100)-(2×1), with one H on each dimer atom; site 1; (*Ge)₂GeH₂; bond to *Ge (a back bond)", "Si₀.₅Ge₀.₅(100)-(2×1), with one H on each dimer atom; site 2; (*Ge)(*Si)SiH₂; bond to *Ge (a back bond)", "Si₀.₅Ge₀.₅(100)-(2×1), with one H on each dimer atom; site 3; (*Si)₂GeH₂; bond to *Si (a back bond)", "Si₀.₅Ge₀.₅(100)-(2×1), with one H on each dimer atom; site 4; (*Ge)₂SiH₂; bond to *Ge (a back bond)", "diamond(100)-(2×1), with one H on each dimer atom; site 1; (*C)₂CH₂; bond to *C (a back bond)", "diamond(111), with one H on each top C atom; site 1; (*C)₂CH₂; bond to *C (a back bond)"], "about": "Plane-wave PAW DFT on slabs in the DFT code, with no zero-point terms. A learned potential proposed the structures, r²SCAN+rVV10 converged them, and any other method is a single point on those. For five abstractions of H from silanes and germane by H or Br atoms in the gas, whose measured activation energies are 0.03 to 0.22 eV, r²SCAN+rVV10 and HSE06-D3(BJ) gave no barrier, and CCSD(T) on r²SCAN+rVV10's paths was 67% too low, so all missed our mark. The highest step of one atom's removal didn't predict the measured activation energies of eight whole etches of Si and SiO₂, and missed our mark. Three of those, all by halogens or their atoms, had a stage for which no path to a stable product was found, and the other five were off by 0.8 eV on average (about 80%). RPBE has no dispersion term, so can put a state that dispersion binds, as it does a large adsorbed molecule, far too high. The methods' agreement is therefore also counted without it. A value “on a cluster” is a hybrid's on the slab, corrected to the named method on a cluster that is cut from it, and so isn't independent of that hybrid's."}], "members": [{"member": "Ge(110), with one H on each top Ge atom; site 1; (*Ge)(*GeH)GeH₂; bond to *Ge (a back bond)", "note": "A path with no barrier was found. Earlier steps pressed their atoms into a tight place, and the value includes the relief of any strain there."}, {"member": "Ge(110), with one H on each top Ge atom; site 1; (*Ge)(*GeH)GeH₂; bond to *GeH (a chain bond)", "note": "A path with no barrier was found. A search for the etchant's first reaction there has a record of its own. Earlier steps pressed their atoms into a tight place, and the value includes the relief of any strain there. Its path was found by leading the etchant in along one line, and a free one may react elsewhere first."}, {"member": "Si(100)-(2×1), with one H on each dimer atom; site 1; (*Si)₂SiH₂; bond to *Si (a back bond)", "note": "A path with no barrier was found. A search for the etchant's first reaction there has a record of its own. Its path was found by leading the etchant in along one line, and a free one may react elsewhere first."}, {"member": "Si(111), with one H on each top Si atom; site 1; (*Si)₂SiH₂; bond to *Si (a back bond)", "note": "A path with no barrier was found."}, {"member": "Si₀.₅Ge₀.₅(100)-(2×1), with one H on each dimer atom; site 1; (*Ge)₂GeH₂; bond to *Ge (a back bond)", "note": "A path with no barrier was found. A search for the etchant's first reaction there has a record of its own. Its path was found by leading the etchant in along one line, and a free one may react elsewhere first."}, {"member": "Si₀.₅Ge₀.₅(100)-(2×1), with one H on each dimer atom; site 2; (*Ge)(*Si)SiH₂; bond to *Ge (a back bond)", "note": "A path with no barrier was found. A search for the etchant's first reaction there has a record of its own. Its path was found by leading the etchant in along one line, and a free one may react elsewhere first."}, {"member": "Si₀.₅Ge₀.₅(100)-(2×1), with one H on each dimer atom; site 3; (*Si)₂GeH₂; bond to *Si (a back bond)", "note": "A path with no barrier was found. A search for the etchant's first reaction there has a record of its own. Its path was found by leading the etchant in along one line, and a free one may react elsewhere first."}, {"member": "Si₀.₅Ge₀.₅(100)-(2×1), with one H on each dimer atom; site 4; (*Ge)₂SiH₂; bond to *Ge (a back bond)", "note": "A path with no barrier was found. A search for the etchant's first reaction there has a record of its own. Its path was found by leading the etchant in along one line, and a free one may react elsewhere first."}, {"member": "diamond(100)-(2×1), with one H on each dimer atom; site 1; (*C)₂CH₂; bond to *C (a back bond)", "note": "Its own record lists a doubt. Earlier steps pressed their atoms into a tight place, and the value includes the relief of any strain there.", "r²SCAN+rVV10": 1.29, "CCSD(T) on a cluster": 1.64, "HSE06-D3(BJ)": 1.51, "rev-vdW-DF2": 1.2, "RPBE": 1.48, "ωB97M-V": 1.68}, {"member": "diamond(111), with one H on each top C atom; site 1; (*C)₂CH₂; bond to *C (a back bond)", "note": "Its own record lists a doubt. Earlier steps pressed their atoms into a tight place, and the value includes the relief of any strain there.", "r²SCAN+rVV10": 0.84, "CCSD(T) on a cluster": 1.17, "HSE06-D3(BJ)": 1.08, "rev-vdW-DF2": 0.75, "RPBE": 1.0, "ωB97M-V": 1.25}], "agreement": {"margin": 0.03, "all methods but CCSD(T) on a cluster and RPBE": {"on_each_member's_sign": {"agree": 2, "disagree": 0}, "on_each_pair's_order": {"agree": 1, "disagree": 0}}, "all methods": {"on_each_member's_sign": {"agree": 2, "disagree": 0}, "on_each_pair's_order": {"agree": 1, "disagree": 0}}, "HSE06-D3(BJ) against r²SCAN+rVV10": {"on_each_member's_sign": {"agree": 2, "disagree": 0}, "on_each_pair's_order": {"agree": 1, "disagree": 0}, "mean_difference": 0.23, "mean_absolute_difference_as_percent_of_the_mean_size": 21.6, "mean_absolute_difference_in_changes_between_members_as_percent_of_their_mean_size": 4.4}, "rev-vdW-DF2 against r²SCAN+rVV10": {"on_each_member's_sign": {"agree": 2, "disagree": 0}, "on_each_pair's_order": {"agree": 1, "disagree": 0}, "mean_difference": -0.09, "mean_absolute_difference_as_percent_of_the_mean_size": 8.5, "mean_absolute_difference_in_changes_between_members_as_percent_of_their_mean_size": 0.0}, "ωB97M-V against r²SCAN+rVV10": {"on_each_member's_sign": {"agree": 2, "disagree": 0}, "on_each_pair's_order": {"agree": 1, "disagree": 0}, "mean_difference": 0.4, "mean_absolute_difference_as_percent_of_the_mean_size": 37.6, "mean_absolute_difference_in_changes_between_members_as_percent_of_their_mean_size": 4.4}, "CCSD(T) on a cluster against r²SCAN+rVV10": {"on_each_member's_sign": {"agree": 2, "disagree": 0}, "on_each_pair's_order": {"agree": 1, "disagree": 0}, "mean_difference": 0.34, "mean_absolute_difference_as_percent_of_the_mean_size": 31.9, "mean_absolute_difference_in_changes_between_members_as_percent_of_their_mean_size": 4.4}, "RPBE against r²SCAN+rVV10": {"on_each_member's_sign": {"agree": 2, "disagree": 0}, "on_each_pair's_order": {"agree": 1, "disagree": 0}, "mean_difference": 0.175, "mean_absolute_difference_as_percent_of_the_mean_size": 16.4, "mean_absolute_difference_in_changes_between_members_as_percent_of_their_mean_size": 6.7}}}, {"quantity": "the reaction energy, in eV", "methods_and_checks": [{"for": ["Ge(110), with one H on each top Ge atom; site 1; (*Ge)(*GeH)GeH₂; bond to *Ge (a back bond)"], "about": "Plane-wave PAW DFT on slabs in the DFT code, with no zero-point terms. A learned potential proposed the structures, r²SCAN+rVV10 converged them, and any other method is a single point on those. For five abstractions of H from silanes and germane by H or Br atoms in the gas, whose measured activation energies are 0.03 to 0.22 eV, r²SCAN+rVV10 and HSE06-D3(BJ) gave no barrier, and CCSD(T) on r²SCAN+rVV10's paths was 67% too low, so all missed our mark. The highest step of one atom's removal didn't predict the measured activation energies of eight whole etches of Si and SiO₂, and missed our mark. Three of those, all by halogens or their atoms, had a stage for which no path to a stable product was found, and the other five were off by 0.8 eV on average (about 80%). RPBE has no dispersion term, so can put a state that dispersion binds, as it does a large adsorbed molecule, far too high. The methods' agreement is therefore also counted without it."}, {"for": ["Ge(110), with one H on each top Ge atom; site 1; (*Ge)(*GeH)GeH₂; bond to *GeH (a chain bond)", "Si(100)-(2×1), with one H on each dimer atom; site 1; (*Si)₂SiH₂; bond to *Si (a back bond)", "Si(111), with one H on each top Si atom; site 1; (*Si)₂SiH₂; bond to *Si (a back bond)", "Si₀.₅Ge₀.₅(100)-(2×1), with one H on each dimer atom; site 1; (*Ge)₂GeH₂; bond to *Ge (a back bond)", "Si₀.₅Ge₀.₅(100)-(2×1), with one H on each dimer atom; site 2; (*Ge)(*Si)SiH₂; bond to *Ge (a back bond)", "Si₀.₅Ge₀.₅(100)-(2×1), with one H on each dimer atom; site 3; (*Si)₂GeH₂; bond to *Si (a back bond)", "Si₀.₅Ge₀.₅(100)-(2×1), with one H on each dimer atom; site 4; (*Ge)₂SiH₂; bond to *Ge (a back bond)", "diamond(100)-(2×1), with one H on each dimer atom; site 1; (*C)₂CH₂; bond to *C (a back bond)", "diamond(111), with one H on each top C atom; site 1; (*C)₂CH₂; bond to *C (a back bond)"], "about": "Plane-wave PAW DFT on slabs in the DFT code, with no zero-point terms. A learned potential proposed the structures, r²SCAN+rVV10 converged them, and any other method is a single point on those. For five abstractions of H from silanes and germane by H or Br atoms in the gas, whose measured activation energies are 0.03 to 0.22 eV, r²SCAN+rVV10 and HSE06-D3(BJ) gave no barrier, and CCSD(T) on r²SCAN+rVV10's paths was 67% too low, so all missed our mark. The highest step of one atom's removal didn't predict the measured activation energies of eight whole etches of Si and SiO₂, and missed our mark. Three of those, all by halogens or their atoms, had a stage for which no path to a stable product was found, and the other five were off by 0.8 eV on average (about 80%). RPBE has no dispersion term, so can put a state that dispersion binds, as it does a large adsorbed molecule, far too high. The methods' agreement is therefore also counted without it. A value “on a cluster” is a hybrid's on the slab, corrected to the named method on a cluster that is cut from it, and so isn't independent of that hybrid's."}], "members": [{"member": "Ge(110), with one H on each top Ge atom; site 1; (*Ge)(*GeH)GeH₂; bond to *Ge (a back bond)", "note": "Its own record lists a doubt. Earlier steps pressed their atoms into a tight place, and the value includes the relief of any strain there.", "r²SCAN+rVV10": -1.46, "HSE06-D3(BJ)": -1.33, "rev-vdW-DF2": -1.63, "RPBE": -1.64}, {"member": "Ge(110), with one H on each top Ge atom; site 1; (*Ge)(*GeH)GeH₂; bond to *GeH (a chain bond)", "note": "Its own record lists a doubt. A search for the etchant's first reaction there has a record of its own. Earlier steps pressed their atoms into a tight place, and the value includes the relief of any strain there.", "r²SCAN+rVV10": -0.96, "CCSD(T) on a cluster": -0.9, "HSE06-D3(BJ)": -0.9, "rev-vdW-DF2": -1.05, "RPBE": -0.77, "ωB97M-V on a cluster": -0.98}, {"member": "Si(100)-(2×1), with one H on each dimer atom; site 1; (*Si)₂SiH₂; bond to *Si (a back bond)", "note": "Its own record lists a doubt. A search for the etchant's first reaction there has a record of its own.", "r²SCAN+rVV10": -1.06, "CCSD(T) on a cluster": -1.02, "HSE06-D3(BJ)": -1.0, "rev-vdW-DF2": -1.15, "RPBE": -0.95, "ωB97M-V on a cluster": -1.06}, {"member": "Si(111), with one H on each top Si atom; site 1; (*Si)₂SiH₂; bond to *Si (a back bond)", "note": "Its own record lists a doubt.", "r²SCAN+rVV10": -1.27, "CCSD(T) on a cluster": -1.23, "HSE06-D3(BJ)": -1.2, "rev-vdW-DF2": -1.36, "RPBE": -1.16, "ωB97M-V on a cluster": -1.27}, {"member": "Si₀.₅Ge₀.₅(100)-(2×1), with one H on each dimer atom; site 1; (*Ge)₂GeH₂; bond to *Ge (a back bond)", "note": "Its own record lists a doubt. A search for the etchant's first reaction there has a record of its own.", "r²SCAN+rVV10": -1.09, "CCSD(T) on a cluster": -1.02, "HSE06-D3(BJ)": -1.01, "rev-vdW-DF2": -1.22, "RPBE": -1.06, "ωB97M-V on a cluster": -1.12}, {"member": "Si₀.₅Ge₀.₅(100)-(2×1), with one H on each dimer atom; site 2; (*Ge)(*Si)SiH₂; bond to *Ge (a back bond)", "note": "Its own record lists a doubt. A search for the etchant's first reaction there has a record of its own.", "r²SCAN+rVV10": -1.18, "CCSD(T) on a cluster": -1.12, "HSE06-D3(BJ)": -1.1, "rev-vdW-DF2": -1.32, "RPBE": -1.1, "ωB97M-V on a cluster": -1.21}, {"member": "Si₀.₅Ge₀.₅(100)-(2×1), with one H on each dimer atom; site 3; (*Si)₂GeH₂; bond to *Si (a back bond)", "note": "Its own record lists a doubt. A search for the etchant's first reaction there has a record of its own.", "r²SCAN+rVV10": -0.95, "CCSD(T) on a cluster": -0.89, "HSE06-D3(BJ)": -0.9, "rev-vdW-DF2": -1.05, "RPBE": -0.87, "ωB97M-V on a cluster": -0.92}, {"member": "Si₀.₅Ge₀.₅(100)-(2×1), with one H on each dimer atom; site 4; (*Ge)₂SiH₂; bond to *Ge (a back bond)", "note": "Its own record lists a doubt. A search for the etchant's first reaction there has a record of its own.", "r²SCAN+rVV10": -1.25, "CCSD(T) on a cluster": -1.19, "HSE06-D3(BJ)": -1.16, "rev-vdW-DF2": -1.4, "RPBE": -1.22, "ωB97M-V on a cluster": -1.28}, {"member": "diamond(100)-(2×1), with one H on each dimer atom; site 1; (*C)₂CH₂; bond to *C (a back bond)", "note": "Its own record lists a doubt. Earlier steps pressed their atoms into a tight place, and the value includes the relief of any strain there.", "r²SCAN+rVV10": -0.14, "CCSD(T) on a cluster": 0.1, "HSE06-D3(BJ)": 0.07, "rev-vdW-DF2": -0.04, "RPBE": 0.14, "ωB97M-V": 0.08}, {"member": "diamond(111), with one H on each top C atom; site 1; (*C)₂CH₂; bond to *C (a back bond)", "note": "Its own record lists a doubt. Earlier steps pressed their atoms into a tight place, and the value includes the relief of any strain there.", "r²SCAN+rVV10": -1.49, "CCSD(T) on a cluster": -1.15, "HSE06-D3(BJ)": -1.2, "rev-vdW-DF2": -1.4, "RPBE": -1.28, "ωB97M-V": -1.18}], "agreement": {"margin": 0.03, "all methods but RPBE and CCSD(T) on a cluster and ωB97M-V on a cluster": {"on_each_member's_sign": {"agree": 9, "disagree": 1}, "on_each_pair's_order": {"agree": 39, "disagree": 1, "too_close_to_tell": 5}}, "all methods": {"on_each_member's_sign": {"agree": 9, "disagree": 1}, "on_each_pair's_order": {"agree": 38, "disagree": 4, "too_close_to_tell": 3}}, "HSE06-D3(BJ) against r²SCAN+rVV10": {"on_each_member's_sign": {"agree": 9, "disagree": 1}, "on_each_pair's_order": {"agree": 40, "disagree": 0, "too_close_to_tell": 5}, "mean_difference": 0.112, "mean_absolute_difference_as_percent_of_the_mean_size": 10.3, "mean_absolute_difference_in_changes_between_members_as_percent_of_their_mean_size": 20.2}, "rev-vdW-DF2 against r²SCAN+rVV10": {"on_each_member's_sign": {"agree": 10, "disagree": 0}, "on_each_pair's_order": {"agree": 40, "disagree": 0, "too_close_to_tell": 5}, "mean_difference": -0.077, "mean_absolute_difference_as_percent_of_the_mean_size": 10.6, "mean_absolute_difference_in_changes_between_members_as_percent_of_their_mean_size": 25.0}, "ωB97M-V against r²SCAN+rVV10": {"on_each_member's_sign": {"agree": 1, "disagree": 1}, "on_each_pair's_order": {"agree": 1, "disagree": 0}, "mean_difference": 0.265, "mean_absolute_difference_as_percent_of_the_mean_size": 32.5, "mean_absolute_difference_in_changes_between_members_as_percent_of_their_mean_size": 6.7}, "RPBE against r²SCAN+rVV10": {"on_each_member's_sign": {"agree": 9, "disagree": 1}, "on_each_pair's_order": {"agree": 41, "disagree": 0, "too_close_to_tell": 4}, "mean_difference": 0.094, "mean_absolute_difference_as_percent_of_the_mean_size": 12.0, "mean_absolute_difference_in_changes_between_members_as_percent_of_their_mean_size": 35.2}, "CCSD(T) on a cluster against r²SCAN+rVV10": {"on_each_member's_sign": {"agree": 8, "disagree": 1}, "on_each_pair's_order": {"agree": 30, "disagree": 2, "too_close_to_tell": 4}, "mean_difference": 0.108, "mean_absolute_difference_as_percent_of_the_mean_size": 10.3, "mean_absolute_difference_in_changes_between_members_as_percent_of_their_mean_size": 25.8}, "ωB97M-V on a cluster against r²SCAN+rVV10": {"on_each_member's_sign": {"agree": 7, "disagree": 0}, "on_each_pair's_order": {"agree": 18, "disagree": 0, "too_close_to_tell": 3}, "mean_difference": -0.0114, "mean_absolute_difference_as_percent_of_the_mean_size": 1.8, "mean_absolute_difference_in_changes_between_members_as_percent_of_their_mean_size": 16.3}}}, {"quantity": "the adsorption energy, in eV", "methods_and_checks": ["Plane-wave PAW DFT on slabs in the DFT code, with no zero-point terms. A learned potential proposed the structures, r²SCAN+rVV10 converged them, and any other method is a single point on those. For five abstractions of H from silanes and germane by H or Br atoms in the gas, whose measured activation energies are 0.03 to 0.22 eV, r²SCAN+rVV10 and HSE06-D3(BJ) gave no barrier, and CCSD(T) on r²SCAN+rVV10's paths was 67% too low, so all missed our mark. The highest step of one atom's removal didn't predict the measured activation energies of eight whole etches of Si and SiO₂, and missed our mark. Three of those, all by halogens or their atoms, had a stage for which no path to a stable product was found, and the other five were off by 0.8 eV on average (about 80%). RPBE has no dispersion term, so can put a state that dispersion binds, as it does a large adsorbed molecule, far too high. The methods' agreement is therefore also counted without it. A value “on a cluster” is a hybrid's on the slab, corrected to the named method on a cluster that is cut from it, and so isn't independent of that hybrid's."], "members": [{"member": "diamond(100)-(2×1), with one H on each dimer atom; site 1; (*C)₂CH₂; bond to *C (a back bond)", "note": "Its own record lists a doubt. Earlier steps pressed their atoms into a tight place, and the value includes the relief of any strain there.", "r²SCAN+rVV10": -0.09, "CCSD(T) on a cluster": 0.0, "HSE06-D3(BJ)": -0.03, "rev-vdW-DF2": -0.1, "RPBE": 0.08, "ωB97M-V": 0.03}, {"member": "diamond(111), with one H on each top C atom; site 1; (*C)₂CH₂; bond to *C (a back bond)", "note": "Its own record lists a doubt. Earlier steps pressed their atoms into a tight place, and the value includes the relief of any strain there.", "r²SCAN+rVV10": -0.15, "CCSD(T) on a cluster": 0.07, "HSE06-D3(BJ)": 0.01, "rev-vdW-DF2": -0.18, "RPBE": 0.06, "ωB97M-V": 0.1}], "agreement": {"margin": 0.03, "all methods but CCSD(T) on a cluster and RPBE": {"on_each_member's_sign": {"agree": 0, "disagree": 1, "too_close_to_tell": 1}, "on_each_pair's_order": {"agree": 0, "disagree": 1}}, "all methods": {"on_each_member's_sign": {"agree": 0, "disagree": 2}, "on_each_pair's_order": {"agree": 0, "disagree": 1}}, "HSE06-D3(BJ) against r²SCAN+rVV10": {"on_each_member's_sign": {"agree": 0, "disagree": 0, "too_close_to_tell": 2}, "on_each_pair's_order": {"agree": 0, "disagree": 1}, "mean_difference": 0.11, "mean_absolute_difference_as_percent_of_the_mean_size": 91.7, "mean_absolute_difference_in_changes_between_members_as_percent_of_their_mean_size": 166.7}, "rev-vdW-DF2 against r²SCAN+rVV10": {"on_each_member's_sign": {"agree": 2, "disagree": 0}, "on_each_pair's_order": {"agree": 1, "disagree": 0}, "mean_difference": -0.02, "mean_absolute_difference_as_percent_of_the_mean_size": 16.7, "mean_absolute_difference_in_changes_between_members_as_percent_of_their_mean_size": 33.3}, "ωB97M-V against r²SCAN+rVV10": {"on_each_member's_sign": {"agree": 0, "disagree": 1, "too_close_to_tell": 1}, "on_each_pair's_order": {"agree": 0, "disagree": 1}, "mean_difference": 0.185, "mean_absolute_difference_as_percent_of_the_mean_size": 154.2, "mean_absolute_difference_in_changes_between_members_as_percent_of_their_mean_size": 216.7}, "CCSD(T) on a cluster against r²SCAN+rVV10": {"on_each_member's_sign": {"agree": 0, "disagree": 1, "too_close_to_tell": 1}, "on_each_pair's_order": {"agree": 0, "disagree": 1}, "mean_difference": 0.155, "mean_absolute_difference_as_percent_of_the_mean_size": 129.2, "mean_absolute_difference_in_changes_between_members_as_percent_of_their_mean_size": 216.7}, "RPBE against r²SCAN+rVV10": {"on_each_member's_sign": {"agree": 0, "disagree": 2}, "on_each_pair's_order": {"agree": 0, "disagree": 0, "too_close_to_tell": 1}, "mean_difference": 0.19, "mean_absolute_difference_as_percent_of_the_mean_size": 158.3, "mean_absolute_difference_in_changes_between_members_as_percent_of_their_mean_size": 66.7}}}]}